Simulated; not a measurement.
{"molecule": "Hf(OMe)4(OMe2)", "what": "The cross section and rate for the ionisation of (dimethyl ether)tetramethoxohafnium by electrons, with its polarisability, in the gas", "formula": "C6H18HfO5", "ligands": {"OMe": "methoxo", "OMe2": "dimethyl ether"}, "about": "Each species is calculated as one molecule in vacuum, in its lowest form found. Molecules are chosen to fill series, and some have never been made.", "series": ["The ions of M(OMe)4(OMe2), in the gas", "The ions of Hf(OMe2)X4, in the gas", "The ions of Hf(OMe)4L (L neutral), in the gas"], "method": {"structure": "The lowest form found of the neutral, a singlet, from starts that the learned potential OrbMol-v2 proposed. It was relaxed in ωB97X-D3(BJ), in PySCF.", "cross_section": "The binary-encounter-Bethe (BEB) model of Kim and Rudd (Phys. Rev. A 50, 3954), a formula with no fitted constant, on the binding and kinetic energies of Hartree–Fock orbitals from PySCF 2.15.1. Those are in def2-TZVP. The level with the largest share (98%) of the orbital that ωB97X-D3(BJ)'s ion lacks is moved to ωB97M-V's vertical ionisation energy, as is any that lies above that, and the others keep Hartree–Fock's energies, which are often too deep. The rates depend strongly on those levels, so they're rougher than the peak. It's the total over all the ions that a collision gives, but leaves out excitation followed by autoionisation. Orbitals of like energies are listed together. Atoms beyond Ne have that basis uncontracted, and SBKJC core potentials, after Huo and Kim (Chem. Phys. Lett. 319, 576). Ionisation from those cores is left out.", "on_G₀W₀'s_levels": "The same sum, on ωB97X-D3(BJ)'s orbitals in that basis, with their binding energies from PySCF's G₀W₀ (density-fitted, by analytic continuation), and with no level moved. Each estimates a band of the photoelectron spectrum, without spin–orbit coupling, though beyond about 20 eV a real band often breaks up into satellites. Levels that DFT puts deeper than 40 eV only keep DFT's energies, and are marked so. A level's make-up is Löwdin's, in the free atoms' orbitals.", "dipole_and_polarisability": "ωB97M-V without its VV10 term, in PySCF, with all electrons in x2c-TZVPPall and diffuse functions. The polarisability is the electronic part alone, from the dipole in small static fields."}, "checks_against_measurements": ["On 1 measured peak cross section of a transition metal's compound, BEB on Hartree–Fock's levels is off by 0.30 Å² (2.0%), but that is too few to judge. BEB on G₀W₀'s levels is off by 9.7%.", "The rates, and the cross sections away from the peak, aren't checked.", "On 23 measured first photoelectron bands of transition metals' compounds (mostly closed shells), G₀W₀ is off by a mean of 0.25 eV (2.6%) and at most 0.7 eV, which passes the limit of 5% that was set beforehand. Their deeper levels aren't checked.", "On 16 measured polarisabilities (of hydrides, halides, three metallocenes and OsO4), ωB97M-V is off by a mean of 0.31 Å³ (3.6%), which passes the limit of 6% that was set beforehand, as do its trends. It had no case like this one, so this counts as unchecked."], "vertical_ionisation_energy_eV": {"ωB97M-V": 9.29, "PBE0-D3(BJ)": 8.65, "r²SCAN-D4": 8.18, "B2GP-PLYP-D3(BJ)": 9.12}, "Hartree–Fock_orbitals_[binding_eV,kinetic_eV,electrons]": [[11.0, 54.4, 6, "moved to the ionisation energy"], [11.6, 50.0, 6], [12.0, 47.4, 4], [12.7, 50.9, 2], [14.2, 45.3, 2], [14.7, 33.9, 2], [15.4, 28.5, 2], [15.8, 45.4, 6], [16.0, 34.7, 6], [16.3, 38.0, 4], [16.5, 50.7, 2], [16.6, 34.5, 4], [16.7, 42.2, 2], [18.0, 43.1, 2], [18.5, 37.7, 2], [18.9, 38.3, 2], [24.1, 42.8, 10], [26.8, 40.7, 2], [34.8, 70.5, 8], [38.4, 68.4, 2], [44.7, 43.3, 6], [81.0, 33.1, 2], [306.6, 436.0, 12], [558.5, 794.4, 10]], "BEB_cross_section_Å²": {"10 eV": 0.23, "12 eV": 0.997, "15 eV": 3.16, "20 eV": 8.61, "30 eV": 17.7, "50 eV": 26.1, "70 eV": 28.6, "100 eV": 28.6, "200 eV": 23.7, "500 eV": 14.3, "1000 eV": 8.79}, "its_peak": {"eV": 84, "Å²": 28.9}, "BEB_rate_coefficient_for_Maxwellian_electrons_m³_per_s": {"kT = 2 eV": {"value": 5.9e-16, "with_the_methods'_highest_and_lowest_ionisation_energies": [5.9e-16, 1e-15]}, "kT = 3 eV": {"value": 4.7e-15, "with_the_methods'_highest_and_lowest_ionisation_energies": [4.7e-15, 6.6e-15]}, "kT = 5 eV": {"value": 3.2e-14, "with_the_methods'_highest_and_lowest_ionisation_energies": [3.2e-14, 3.8e-14]}, "kT = 10 eV": {"value": 1.8e-13, "with_the_methods'_highest_and_lowest_ionisation_energies": [1.8e-13, 1.9e-13]}}, "on_G₀W₀'s_levels": {"G₀W₀_levels_[binding_eV,kinetic_eV,electrons,make-up]": [[9.6, 58.0, 6, "77% O 2p"], [10.3, 52.7, 6, "67% O 2p"], [10.6, 50.2, 4, "57% O 2p"], [11.3, 53.3, 2, "60% O 2p, 23% H 1s"], [13.1, 48.9, 2, "43% O 2p, 26% C 2p"], [13.9, 34.6, 2, "54% C 2p, 34% H 1s"], [14.4, 45.2, 4, "42% O 2p, 34% C 2p"], [14.5, 41.2, 2, "40% C 2p, 34% O 2p"], [14.7, 30.7, 4, "54% C 2p, 31% H 1s"], [14.8, 36.6, 8, "44% C 2p, 28% O 2p"], [15.0, 50.8, 2, "50% O 2p, 27% C 2p"], [15.2, 32.5, 4, "46% C 2p, 25% O 2p"], [15.2, 44.5, 2, "45% O 2p, 31% C 2p"], [16.8, 44.2, 2, "40% C 2p, 36% O 2p"], [17.0, 36.1, 4, "42% C 2p, 34% O 2p"], [21.4, 44.9, 8, "35% C 2s, 32% H 1s"], [21.8, 43.5, 2, "35% C 2s, 34% H 1s"], [23.9, 42.4, 2, "46% C 2s, 27% H 1s"], [29.4, 70.6, 8, "62% O 2s"], [32.6, 68.6, 2, "61% O 2s"], [40.5, 43.0, 6, "94% Hf 5p", "DFT's"], [72.5, 33.6, 2, "97% Hf 5s", "DFT's"], [280.6, 435.6, 12, "99% C 1s", "DFT's"], [522.3, 793.8, 10, "100% O 1s", "DFT's"]], "BEB_cross_section_Å²": {"10 eV": 0.119, "12 eV": 1.5, "15 eV": 4.2, "20 eV": 11.1, "30 eV": 21.4, "50 eV": 30.3, "70 eV": 32.7, "100 eV": 32.5, "200 eV": 26.5, "500 eV": 15.9, "1000 eV": 9.72}, "its_peak": {"eV": 80, "Å²": 32.9}, "BEB_rate_coefficient_for_Maxwellian_electrons_m³_per_s": {"kT = 2 eV": 7.6e-16, "kT = 3 eV": 6.2e-15, "kT = 5 eV": 4.1e-14, "kT = 10 eV": 2.2e-13}, "agreement": "Its first level, at 9.57 eV, is 3% above ωB97M-V's vertical ionisation energy. Its peak is 14% above that on Hartree–Fock's levels, and its rate at kT = 3 eV is 31% above theirs."}, "in_ωB97M-V": {"dipole_moment_D": 1.4, "mean_polarisability_Å³": 21.0}, "atoms_in_ωB97X-D3(BJ)_Å": "Hf 0.000 0.000 0.000; C 2.216 2.189 -1.154; O 1.287 1.270 -0.677; H 3.247 1.879 -0.900; H 2.046 3.189 -0.715; H 2.151 2.284 -2.253; C -0.964 2.534 1.631; O -1.000 1.194 1.230; H -0.803 2.614 2.722; H -1.919 3.040 1.395; H -0.152 3.094 1.129; C -0.834 -0.251 -3.076; O -0.897 -0.465 -1.697; H -1.803 0.121 -3.461; H -0.600 -1.191 -3.611; H -0.058 0.492 -3.340; C 2.608 -1.545 1.011; O 1.247 -1.283 0.837; H 2.859 -1.630 2.085; H 2.892 -2.497 0.524; H 3.238 -0.743 0.580; C -1.461 -1.818 2.256; O -1.595 -1.500 0.870; C -2.951 -1.252 0.497; H -2.066 -2.709 2.490; H -0.398 -2.023 2.431; H -1.790 -0.963 2.871; H -3.338 -0.376 1.044; H -2.951 -1.054 -0.582; H -3.564 -2.141 0.721", "run_times": ["ωB97X-D3(BJ) relaxations of a neutral species, with its vibrations, and its single points in four functionals and with spin–orbit coupling, and its ions at that structure, its Hartree–Fock orbitals and its dipole in small fields, in PySCF (30 atoms): 2,710 s on 16 vCPUs (AMD EPYC).", "ωB97X-D3(BJ) single points of a neutral and its cation, with the neutral's Hartree–Fock orbitals and G0W0 levels, in PySCF (30 atoms): 450 s on 16 vCPUs (Intel Xeon)."]}